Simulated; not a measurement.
{"formula": "CaPd4Si3", "space_group": "P4/mmm", "property": "orbital make-up of the electronic states", "method": {"name": "r²SCAN, with Löwdin's projections of the states", "program": "our DFT code", "known_error": "In our tests on 61 crystals, our DFT code and VASP agreed within 0.05 eV on a centre and 1 point on a share nine times in ten, but another choice of orbitals often changes a share by 10 to 60% of itself, and typically moves a centre by 0.1 eV, or by 0.3 for an early metal's d and 0.7 for a metal's p."}, "notes": ["Our DFT code projects the states on free atoms' orbitals, made orthogonal by Löwdin's method, and our own script averages over energy, so counts and shares are approximate.", "A shell's centre is the mean energy of the middle 80% of its filled states, over all its element's atoms, and its marks are the means around their 10% and 90% points. Its count includes its share of the bonds, so a formally empty shell has one too.", "Energies are from the Fermi level, and states are counted down to −12 eV, or −17 for Si 3p. A shell may have gaps between its marks, so its centre is a mean and needn't be a level. Weight in a distant band can pull a mark far out, and the centre too.", "Densities of states are of both spins, and are converged to about 5%, except beside narrow peaks and in dips. Those at the Fermi level are averaged over about 0.1 eV, so beside a steep edge they take in its tail.", "The rest of the states lies in shells that aren't named, such as most elements' outer s, or in no orbital, as between the atoms. Most metals' empty p shells aren't projected on, so their neighbours' counts and shares take in part of that weight.", "The empty d shell of Ca is projected on for the shares, and not for the counts.", "The d shell of Ca is wide enough to take in part of the neighbours' states, so its weight at the Fermi level can be too high."], "structure": {"cell": {"a": 4.104, "c": 7.84}, "sites": [["Ca", "1a", 0, 0, 0], ["Pd", "4i", 0, 0.5, 0.319], ["Si", "1b", 0, 0, 0.5], ["Si", "2h", 0.5, 0.5, 0.1523]], "relaxed_in": "r²SCAN", "starting_structure": "a calculated one from the Alexandria database"}, "values": {"filled_shells": {"Pd 4d": {"electrons_per_atom": 9.3, "centre_eV": -3.96, "lower_mark_eV": -5.8, "upper_mark_eV": -2.2}, "Si 3p": {"electrons_per_atom": 3.0, "centre_eV": -3.86, "lower_mark_eV": -6.5, "upper_mark_eV": -0.6}}, "states_at_the_fermi_level_per_eV_per_atom": 0.52, "mean_states_per_eV_per_atom_in_ranges_from_the_fermi_level": {"−1.5 to 0 eV": 0.37, "−0.3 to 0 eV": 0.48, "0 to 0.3 eV": 0.46, "0 to 1.5 eV": 0.39}, "shares_at_the_fermi_level_percent": {"Si 3p": 40, "Pd 4d": 36, "Ca 3d": 10, "the rest": 13}, "states_at_the_fermi_level_per_eV_per_atom_of_its_element": {"Ca 3d": 0.43, "Pd 4d": 0.38, "Si 3p": 0.56}}, "ground_state": {"method": "r²SCAN", "program": "our DFT code", "energy_above_hull_meV_per_atom": 23, "magnetic_order": "none"}, "notes_on_the_results": {"notes": ["Within 1.5 eV of the Fermi level the density of states, per eV and atom and averaged over about 0.1 eV, is highest (0.54) at −0.05 eV. Within 1.5 eV of the Fermi level it is lowest (0.26) at −1.30 eV."]}, "run_times": {"this_property": ["Our DFT code, r²SCAN single point with density of states, 2 runs (8 atoms, 405 k-points, 2,304-point k-mesh for the density of states): 11 s each on 16 vCPUs (AMD EPYC).", "Of these, the runs added for the analysis of the shells (methods run: r²SCAN) used 2.9 vCPU-minutes.", "Of these, the runs added for the analysis of the Fermi level (methods run: r²SCAN) used 2.9 vCPU-minutes.", "A calculation may also rest on runs that weren't added for it."]}}